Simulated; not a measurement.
{"formula": "Li2MnBr5", "space_group": "Cm", "property": "band gap", "method": {"name": "HSE06, without phonons or spin–orbit coupling", "program": "dft", "known_error": "We have no test on such magnets, and in our tests on 44 magnetic insulators of 3d metals HSE06 missed the measured gap by 0.7 eV on average."}, "notes": ["Whether the gap is direct is judged in the zone of the magnetic cell, which is twice as large as the crystal's primitive cell and folds its bands.", "The remaining notes are on the crystal's structure and ground state.", "r²SCAN+U+rVV10 can choose the wrong magnetic order, or give one to a crystal that really has none."], "values": {"band_gap_eV": 1.49, "gap_type": "indirect", "least_direct_gap_eV": 1.68, "sizes_of_the_largest_moments_within_atomic_spheres_μB": {"Mn": 3.93}}, "structure": {"cell": {"a": 10.416, "b": 8.422, "c": 6.048, "beta": 127.03}, "sites": [["Li", "4b", 0, 0.2112, 0], ["Mn", "2a", 0.2018, 0, 0.8148], ["Br", "2a", 0.186, 0, 0.3649], ["Br", "2a", 0.4975, 0, 0.1495], ["Br", "2a", 0.9126, 0, 0.6028], ["Br", "4b", 0.2051, 0.289, 0.8718]], "relaxed_in": "r²SCAN+U+rVV10 (U = 1.7 eV on Mn)", "starting_structure": "a calculated one from the Alexandria database"}, "ground_state": {"method": "r²SCAN+U+rVV10", "program": "dft", "energy_above_hull_meV_per_atom": 76, "band_gap_eV": 0.72, "magnetic_order": "antiferromagnetic"}, "run_times": {"this_property": ["HSE06 single point with band energies (16 atoms, 18 k-points, bands at 8 k-points, spin-polarised): 1.7 min on 16 vCPUs (Intel Xeon)."]}}